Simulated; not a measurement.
{"formula": "Sr2BiInSe5", "space_group": "Cmc2_1", "property": "band gap under pressure", "method": {"name": "r²SCAN+rVV10, from cells of slightly less and more volume with the shape and atoms relaxed, at 0 K", "program": "dft", "known_error": "In our tests of r²SCAN on nine mostly stiff crystals without moments, the gap's dE/d ln V was on average 1.0 eV from the measured one and its dE/dP 7 meV per GPa, though a soft crystal's error per GPa can be many times that."}, "notes": ["The slopes leave out spin–orbit coupling, which can change them.", "The remaining notes are on the crystal's structure and ground state.", "With spin–orbit coupling a gap in r²SCAN+rVV10 is usually too narrow, so it needn't be nearer the real one than the gap without."], "caution": "Some of these results are doubtful; see the notes after them.", "values": {"gap_slope_with_pressure_meV_per_GPa": 1.7, "gap_slope_with_log_volume_eV": -0.07, "least_direct_gap_slope_with_log_volume_eV": -0.21, "hydrostatic_bulk_modulus_GPa": 43.6}, "structure": {"cell": {"a": 4.209, "b": 18.587, "c": 12.927}, "sites": [["Sr", "4a", 0, 0.1114, 0], ["Sr", "4a", 0, 0.1281, 0.3684], ["Bi", "4a", 0, 0.216, 0.6588], ["In", "4a", 0, 0.4441, 0.2399], ["Se", "4a", 0, 0.045, 0.6226], ["Se", "4a", 0, 0.282, 0.0065], ["Se", "4a", 0, 0.3128, 0.3222], ["Se", "4a", 0, 0.3627, 0.6812], ["Se", "4a", 0, 0.494, 0.9143]], "relaxed_in": "r²SCAN+rVV10", "starting_structure": "a calculated one from the Alexandria database"}, "ground_state": {"method": "r²SCAN+rVV10", "program": "dft", "energy_above_hull_meV_per_atom": 0, "band_gap_eV": 1.46, "band_gap_with_spin_orbit_eV": 1.32, "magnetic_order": "none"}, "notes_on_the_results": {"notes": ["With 2% less and more volume (steps of 0.02 in ln V), and the shape and atoms relaxed, the pressure changes by +0.91 and −0.83 GPa, which is a bulk modulus of 43.6 GPa. Each 1% of volume changes a by 0.24%, b by 0.41% and c by 0.35%.", "The r²SCAN+rVV10 gap changes by +2 meV when squeezed and by −1 meV when stretched, so dE/d ln V is −0.07 eV and dE/dP is 1.7 meV per GPa.", "The least direct gap changes by +4 meV when squeezed and by −4 meV when stretched, so its dE/d ln V is −0.21 eV and its dE/dP is 4.7 meV per GPa.", "A slope of under 1 eV in the volume is within the method's error, so even its sign is unsure.", "The remaining notes are on the crystal's structure and ground state.", "Spin–orbit coupling narrows the gap in r²SCAN+rVV10 little, if at all. In our tests on such compounds of Pb, Bi or Po, that gap was typically 20 to 30% narrower than HSE06's, which may itself be too wide."]}, "run_times": {"this_property": ["r²SCAN+rVV10 relaxation in a fixed cell, 6 runs (18 atoms, 80 k-points): from 27 s (1 step) to 73 s (7 steps) on 16 vCPUs (AMD EPYC), summing to 5.1 min.", "r²SCAN+rVV10 single point with band energies, 3 runs (18 atoms, 20 k-points): from 12 s (bands at 22 k-points) to 34 s (bands at 56 k-points) on 16 vCPUs (AMD EPYC), summing to 59 s.", "Together these used 98 vCPU-minutes."]}}